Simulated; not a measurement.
{"formula": "Bi2OSe2", "space_group": "Cmc2_1", "property": "Bader charges", "method": {"name": "r²SCAN+rVV10, with Bader's analysis of the density", "program": "our DFT code", "known_error": "In our tests on over 100 crystals, our DFT code's and VASP's mean charges of an element differed by 0.01 e in the median, and by about 0.3 e at most, in perchlorates, where our DFT code's match a calculation with all the electrons."}, "notes": ["Sites are numbered by element in the order of the structure's list, and are given only where an element's atoms differ by 0.05 e or more.", "A Bader charge is not an oxidation state: in a salt it's usually smaller, and in an alloy it also counts how the atoms share the space.", "Our own script averages the atoms' charges, and gives any maximum of the density on a bond between two like atoms of a non-metal or metalloid to those atoms.", "The values leave out spin–orbit coupling.", "The remaining notes are on the crystal's structure and ground state.", "Without spin–orbit coupling, the gap in r²SCAN+rVV10 of a compound of Pb, Bi or Po can be far wider than the real one, as it is in PbTe and Bi₂Te₃.", "With spin–orbit coupling a gap in r²SCAN+rVV10 is usually too narrow, so it needn't be nearer the real one than the gap without."], "caution": "The crystal's structure or ground state is in some doubt; see the notes after the results.", "values": {"mean_charges_e": {"Bi": 1.44, "O": -1.22, "Se": -0.83}, "charges_of_unlike_sites_e": {"Bi1": 1.39, "Bi2": 1.5, "Se1": -0.88, "Se2": -0.78}, "mean_basin_volumes_Å3": {"Bi": 22.2, "O": 13.9, "Se": 32.1}}, "structure": {"cell": {"a": 3.993, "b": 15.716, "c": 7.801}, "sites": [["Bi", "4a", 0, 0.0568, 0], ["Bi", "4a", 0, 0.3316, 0.1551], ["O", "4a", 0, 0.1012, 0.7345], ["Se", "4a", 0, 0.2946, 0.5158], ["Se", "4a", 0, 0.4493, 0.8673]], "relaxed_in": "r²SCAN+rVV10", "starting_structure": "a calculated one from the Alexandria database"}, "ground_state": {"method": "r²SCAN+rVV10", "program": "our DFT code", "energy_above_hull_meV_per_atom": 70, "magnetic_order": "none"}, "notes_on_the_results": {"notes": ["The remaining notes are on the crystal's structure and ground state.", "Another structure of this formula, one from the Materials Project in space group P4/nmm, lies 37 meV per atom below the crystal."]}, "run_times": {"this_property": ["Our DFT code, r²SCAN+rVV10 single point with Bader charges (10 atoms, 160 k-points): 38 s on 4 vCPUs (AMD EPYC)."]}}